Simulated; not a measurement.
{"formula": "Ag2SnTeSe2", "space_group": "Cmc2_1", "property": "lattice thermal conductivity", "of": {"temperature_K": 300}, "method": {"name": "the phonons' Boltzmann equation by relaxation times, with three-phonon and isotope scattering, and wave-like tunnelling between branches, on forces from r²SCAN+rVV10", "program": "The DFT code and phono3py 4.13, with our own scripts for the force constants", "known_error": "In our tests near 300 K, some in PBEsol, crystals that were too anharmonic for this method or had imaginary modes came out at 0.3 to 4 times the measured value."}, "notes": ["Te and Se are ordered here on sites with like surroundings, over which a real sample may mix them at random. The conductivity is the ordered model's. Scattering by disorder is left out, so the disordered alloy's may be several times lower, above all where it mixes unlike masses.", "Wavevectors q are in the reciprocal axes of the conventional cell.", "The values leave out spin–orbit coupling.", "The remaining notes are on the crystal's structure and ground state.", "The ground state's two gaps alone don't show whether spin–orbit coupling has inverted the bands.", "r²SCAN+rVV10 puts Cu's and Ag's filled d levels too high, so such a compound's gap is typically 0.6 to 1.1 eV too narrow, and can close."], "caution": "Some of these results are doubtful; see the notes after them.", "structure": {"cell": {"a": 12.781, "b": 7.557, "c": 7.246}, "sites": [["Ag", "8b", 0.1724, 0.1549, 0], ["Sn", "4a", 0, 0.3161, 0.4534], ["Te", "4a", 0, 0.3271, 0.8446], ["Se", "8b", 0.1682, 0.1672, 0.3611]], "relaxed_in": "r²SCAN+rVV10", "starting_structure": "a calculated one from the Alexandria database"}, "values": {"conductivity_W_per_m_K": null}, "ground_state": {"method": "r²SCAN+rVV10", "program": "dft", "energy_above_hull_meV_per_atom": 61, "magnetic_order": "none"}, "notes_on_the_results": {"notes": ["The conductivity isn't settled, since the fitted force constants give imaginary phonons, among them one of 2i cm⁻¹ at q = (0, 0, 1/2) (in the Brillouin zone of Cmc2_1), with 64% of its kinetic energy on Ag, 23% on Se and 12% on Te, which may be the fit's error or a real instability.", "With the imaginary modes simply left out, phono3py gives 0.36 W/(m K) at 300 K, as a mean over directions, with principal values from 0.34 to 0.41. That is by relaxation times and tunnelling, and without four-phonon scattering. It may be far off, and counts as no value. In our test in DFT, five real crystals with modes of up to 110i cm⁻¹ came out at 0.3 to 1.9 times their measured conductivities.", "In its harmonic spectrum, by frozen waves, a mode at Γ or on the zone's boundary is too soft, beside the calculation's noise, to be sure of its frequency or that it's real."]}, "run_times": {"this_property": ["Drawing of randomly displaced supercells: 1 s on 4 vCPUs (Intel Xeon).", "r²SCAN+rVV10 single point, 66 runs: from 65 s (36 atoms, 24 k-points) to 8.1 min (60 atoms, 12 k-points) on 4 vCPUs, summing to 2.7 h.", "r²SCAN+rVV10 single point, 44 runs: from 30 s (48 atoms, 16 k-points) to 2.2 min (60 atoms, 16 k-points) on 16 vCPUs, summing to 38 min.", "r²SCAN+rVV10 single point, 12 runs: from 4 s (36 atoms, 3×3×3 k-mesh) to 5 s (60 atoms, 25 k-points) on one H100 GPU, summing to 52 s.", "phono3py, harmonic phonons, after a fit of force constants to given forces (12 atoms, 810 q-points): 56 s on 16 vCPUs (Intel Xeon).", "phono3py, phonon Boltzmann transport by relaxation times with three-phonon scattering, after a fit of force constants to given forces (12 atoms, 810 q-points): 2.6 min on 16 vCPUs (Intel Xeon).", "Together these used 22 vCPU-hours and 52 s of an H100."]}}